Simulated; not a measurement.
{"formula": "Ce3BiO4Cl4", "space_group": "Pmm2", "property": "relaxed structure and formation energy", "method": {"name": "r²SCAN+U (U = 1 eV on Ce)", "program": "dft", "known_error": "On oxides and halides of Ce and uranium in our tests, it missed measured formation enthalpies by 0.04 eV per atom on average."}, "notes": ["A learned potential took the relaxation's first steps, and DFT finished it. No distortion of lower symmetry was looked for, except any that an order of spins or orbitals brings, so the crystal may be unstable against one.", "The values with spin–orbit coupling rest on a further run, with no atom moved and the spins started along c. All the others leave it out. Without spin–orbit coupling, the formation energy of a compound of Pb or Bi is probably too low.", "The hull is built from a list of measured and predicted phases of these elements, in the same method. Most of those were relaxed by a learned potential and then loosely by DFT, which in a few left the potential's cell as it was.", "The energies of the metals with a U, and of O₂, F₂ and Cl₂, each have a shift that is fitted to measured formation enthalpies.", "A label such as Ce1 counts that element's sites, in the structure's order.", "Our list of phases has no other structure of this formula, so none was compared.", "The electrons with a U may settle in several states, and this is the lowest that a search found in this cell. The moment on Ce is the spin alone, without the orbital moment, which opposes the spin and is usually larger.", "The formation energy isn't corrected for spin–orbit coupling.", "In our tests on UO₂, CeO₂ and CeF₃, the gap in r²SCAN+U was about 1 to 3 eV too narrow (against the measured gaps in Chen and Kaltsoyannis, J. Phys. Chem. C 126, 11426, 2022; Lukens et al., Chemical Science, 2023; and Itoh et al., Journal of Luminescence, 2009).", "With spin–orbit coupling a gap in r²SCAN+U is usually too narrow, so it needn't be nearer the real one than the gap without.", "r²SCAN+U can choose the wrong magnetic order, or give one to a crystal that really has none."], "caution": "Some of these results are doubtful; see the notes after them.", "structure": {"cell": {"a": 4.022, "b": 8.081, "c": 7.061}, "sites": [["Ce", "1a", 0, 0, 0], ["Ce", "2h", 0.5, 0.2482, 0.3567], ["Bi", "1b", 0, 0.5, 0.0224], ["O", "1c", 0.5, 0, 0.1813], ["O", "1d", 0.5, 0.5, 0.1765], ["O", "2g", 0, 0.2572, 0.1771], ["Cl", "1a", 0, 0, 0.5337], ["Cl", "1b", 0, 0.5, 0.5338], ["Cl", "2h", 0.5, 0.2355, 0.8064]], "relaxed_in": "r²SCAN+U (U = 1 eV on Ce)", "before_relaxation": {"source": "a calculated one, made by putting other elements into a structure from the Materials Project or the Crystallography Open Database and relaxing it with the learned potential PET-OMat", "space_group": "Pmm2", "cell": {"a": 4.033, "b": 8.066, "c": 7.127}, "sites": [["Ce", "1a", 0, 0, 0], ["Ce", "2h", 0.5, 0.2476, 0.3533], ["Bi", "1b", 0, 0.5, 0.0177], ["O", "1c", 0.5, 0, 0.1774], ["O", "1d", 0.5, 0.5, 0.1743], ["O", "2g", 0, 0.2534, 0.176], ["Cl", "1a", 0, 0, 0.5295], ["Cl", "1b", 0, 0.5, 0.5298], ["Cl", "2h", 0.5, 0.2362, 0.8045]]}}, "values": {"formation_energy_eV_per_atom": -3.004, "energy_above_hull_meV_per_atom": 0, "band_gap_eV": 1.49, "gap_is_direct": true, "least_direct_gap_eV": 1.49, "density_g_per_cm3": 6.04, "volume_Å3_per_atom": 19.13, "magnetic_order": "ferromagnetic", "kind_of_order_is_decided_in_this_method": false, "net_moment_μB_per_formula_unit": 3.0, "band_gap_with_spin_orbit_eV": 1.22, "dimensions_of_bonding": 3, "is_polar": true, "nearest_neighbours_Å": {"Bi–O": 2.25, "Ce–O": 2.36, "Ce–Cl": 3.09}, "neighbours": {"Ce1": "4 O (2 at 2.38 and 2 at 2.43 Å) and 5 Cl (4 at 3.09 and 1 at 3.29 Å) [1 more Cl at 3.77 Å]", "Ce2": "4 O (1 at 2.36, 2 at 2.38 and 1 at 2.40 Å) and 5 Cl (2 at 3.10, 2 at 3.12 and 1 at 3.18 Å) [1 more Cl at 3.89 Å]", "Bi": "4 O (2 at 2.25 and 2 at 2.29 Å) and 4 Cl at 3.31 Å [1 more Cl at 3.45 Å]", "O1": "4 Ce (2 at 2.36 and 2 at 2.38 Å)", "O2": "2 Bi at 2.29 Å and 2 Ce at 2.40 Å", "O3": "1 Bi at 2.25 Å and 3 Ce (2 at 2.38 and 1 at 2.43 Å)", "Cl1": "5 Ce (4 at 3.10 and 1 at 3.29 Å)", "Cl2": "4 Ce at 3.12 Å", "Cl3": "3 Ce (2 at 3.09 and 1 at 3.18 Å) and 2 Bi at 3.31 Å"}, "shortest_distances_of_other_pairs_Å": {"Ce–Bi": 3.71, "Ce–Ce": 3.8}, "lowest_mixture_of_other_formulas": [{"formula": "CeOCl", "space_group": "P4/nmm", "share_of_atoms": 0.75, "formation_energy_eV_per_atom": -3.513, "structure_is_from": "the Materials Project"}, {"formula": "BiOCl", "space_group": "P4/nmm", "share_of_atoms": 0.25, "formation_energy_eV_per_atom": -1.456, "structure_is_from": "the Materials Project"}], "energy_above_that_mixture_meV_per_atom": -5}, "notes_on_the_results": {"notes": ["The lowest orders that were compared lie within 1 meV per magnetic atom of each other, so in this method the crystal would order only below about 10 K, if at all, unless other pairs of spins couple more strongly.", "Through its 4 O and 5 Cl, Ce1 shares faces with 2 Ce and 2 Bi, edges with 8 Ce, and corners with 4 Bi. Through its 4 O and 5 Cl, Ce2 shares faces with 4 Ce, edges with 4 Ce and 2 Bi, and corners with 4 Ce and 2 Bi. Through its 4 O and 4 Cl, Bi shares faces with 2 Ce and 2 Bi, edges with 4 Ce, and corners with 8 Ce.", "The formation energy is relative to Ce's fitted energy, rhombohedral Bi, O₂'s fitted energy and Cl₂'s fitted energy.", "The magnetic order is undecided, since the lowest states are too close to rank with confidence.", "The gap depends on the order: in r²SCAN+U and on the same k-points, another state, with opposed spins and no net moment, has a gap that is 0.10 eV wider.", "Occupations of the f shells' natural orbitals, out of 1 for each spin, with U = 1 eV on Ce: Ce1, majority 0.99, 0.03, 0.02 × 4, 0.01 and minority 0.02 × 2, 0.01 × 5; Ce2, majority 0.99, 0.03, 0.02 × 3, 0.01 × 2 and minority 0.02 × 3, 0.01 × 4.", "The band gap is direct, at Γ. Both edges of the gap belong to the majority spin."]}, "run_times": {"relaxation_and_ground_state": ["r²SCAN+U single point, 18 runs: from 60 s (12 atoms, 24 k-points, spin-polarised, light settings) to 5.0 min (12 atoms, 168 k-points, spin-polarised) on 4 vCPUs (Intel Xeon), summing to 50 min.", "r²SCAN+U single point, 11 runs (spin-polarised): from 18 s (24 atoms, 24 k-points, light settings) to 87 s (12 atoms, 200 k-points) on 16 vCPUs, summing to 7.4 min.", "r²SCAN+U search for the lowest filling of the orbitals, 2 runs (12 atoms, 12 k-points, spin-polarised, light settings): 47 s to 3.8 min each on 4 vCPUs (Intel Xeon).", "r²SCAN+U relaxation (12 atoms, 54 k-points, spin-polarised, 7 steps): 71 s on 16 vCPUs (AMD EPYC).", "r²SCAN+U single point with band energies, 2 runs (12 atoms, 200 k-points, spin-polarised): 49 s (bands at 5 k-points) and 1.8 min (bands at 91 k-points) on 16 vCPUs (AMD EPYC).", "r²SCAN+U single point with band energies (12 atoms, 45 k-points, bands at 14 k-points, spin-polarised): 2.3 min on 4 vCPUs (Intel Xeon).", "r²SCAN+U+SOC single point with band energies, 2 runs (12 atoms, 45 k-points): 92 s (bands at 14 k-points) and 8.4 min (with a search for the band edges over many further k-points) on 16 vCPUs.", "Together these used 9.4 vCPU-hours."]}}